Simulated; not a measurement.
{"formula": "ZrO2", "space_group": "Pca2_1", "property": "a dopant's or impurity's charge states, levels and formation energy", "of": {"defect": "Cd on Zr's site"}, "series": ["Guests on Zr's site in ZrO2 (Pca2_1)", "Cd on Zr's site in different crystals"], "results": {"r²SCAN": {"method": {"name": "r²SCAN supercell at one k-point, searched from several starting structures in PBEsol, corrected for its size, and set against HSE06's band edges, with the energies of the states that are stable or nearly so from a larger supercell of 192 atoms", "program": "VASP 6.6.1 for the supercells and the alignment of the band edges, and our DFT code for the host's permittivities, gap in HSE06 and competing phases, with our own scripts for the search, the relaxations and the size correction", "known_error": "As it's run here, against 16 measured levels of s and p elements on a site (12 in Si or Ge), this method was 0.09 eV off on average, or 7% of the gap (34% at worst), where guessing mid-gap is 31% off. That passed our mark. It gave no value for 2 more. The tests of the method as it's run here weren't blind: the calculation, and our rules for which values count, were refined after results on those cases had been seen, though nothing was fitted to them. Formation energies were checked only for 8 interstitial 3d metals in Si, and were 0.43 eV (16%) from measured ones on average, and mostly too low.", "formation_energies": "They are VASP's, all lowered by 0.13 eV, which is our DFT code's difference from it on single points at a charge of −2, each with its own elements. That is because VASP's PAW files here are lighter."}, "values": {"host_band_gap_in_HSE06_eV": 5.5, "stable_charges": [0, -1, -2], "further_charges_may_be_stable": true, "transition_levels": [{"charges": "0/-1", "above_valence_band_eV": 1.03, "below_conduction_band_eV": 4.46}, {"charges": "-1/-2", "above_valence_band_eV": 1.11, "below_conduction_band_eV": 4.39}], "formation_energy_with_fermi_level_at_valence_band_top_eV": {"0": 3.48, "-1": 4.51, "-2": 5.62}, "formation_energy_with_fermi_level_in_mid_gap_eV": 0.12, "growth_for_these_energies": {"favours_the_defect": "most", "chemical_potentials_from_elements_at_0_K_eV": {"Cd": -1.42, "Zr": -8.99}, "in_equilibrium_with": ["O₂ gas at 1000 K and 1 bar", "solid CdO from the Materials Project"]}, "unpaired_electrons": {"0": 0, "-1": 1, "-2": 0}, "capture_of_a_carrier": {"charge_before": -1, "captures": "electron", "zero_phonon_line_eV": 4.39, "relaxation_energy_eV": 0.57, "mean_phonon_energy_meV": 61, "huang_rhys_factor": 9.3, "classical_barrier_to_nonradiative_capture_eV": 6.43, "emission_peak_if_radiative_eV": 3.82, "emission_width_at_300_K_eV": 0.48}}, "bader_charges": {"method": "Bader's partition of r²SCAN's density in our DFT code, on VASP's structures and spins, in units of e. They are usually much smaller than formal charges.", "by_the_cell's_charge": {"+1": {"guest": 1.4, "atom_that_it_replaces": 2.69, "nearest_neighbours": [{"element": "O", "count": 6, "mean_charge": -1.26, "in_the_perfect_crystal": -1.35}]}, "0": {"guest": 1.36, "atom_that_it_replaces": 2.69, "nearest_neighbours": [{"element": "O", "count": 6, "mean_charge": -1.32, "in_the_perfect_crystal": -1.35}]}, "−1": {"guest": 1.43, "atom_that_it_replaces": 2.69, "nearest_neighbours": [{"element": "O", "count": 7, "mean_charge": -1.27, "in_the_perfect_crystal": -1.35}]}, "−2": {"guest": 1.37, "atom_that_it_replaces": 2.69, "nearest_neighbours": [{"element": "O", "count": 7, "mean_charge": -1.32, "in_the_perfect_crystal": -1.35}]}}}, "second_code": {"method": "Our DFT code repeated the stable states in r²SCAN as single points on VASP's structures and spins, with its own PAW files and its own energies of the elements. It then searched each for a lower electronic state, with the spin free and the atoms held. The structures, the band edges, any change in a larger supercell and any hydrogen-like estimate are taken from the first calculation, so those aren't checked.", "levels_above_valence_band": {"(0/−1)": {"VASP_eV": 1.03, "dft_eV": 1.08, "difference_as_percent_of_the_gap": 0.8}, "(−1/−2)": {"VASP_eV": 1.11, "dft_eV": 1.11, "difference_as_percent_of_the_gap": -0.1}}, "formation_energy_from_the_elements_in_mid_gap": {"VASP_eV": 7.83, "dft_eV": 7.7, "difference_as_percent": -1.6}, "search_by_charge": {"+1": "It found no state more than 0.05 eV lower.", "0": "It found no state more than 0.05 eV lower.", "−1": "It found no state more than 0.05 eV lower.", "−2": "It found no state more than 0.05 eV lower."}}, "g0w0": {"method": "Our DFT code ran G₀W₀ from r²SCAN, without spin–orbit coupling, on the host's own cell, with a k-mesh of 3×3×3, and on the defect's closed shells, with the supercell's 96 sites and one k-point. A closed shell's quasiparticle gives the level with the atoms held, and our own code corrects that for the cell's size, taking its charge as a point. VASP's energy of the relaxation that follows is added where an electron leaves, and subtracted where one arrives. A level that takes several electrons at once is the mean of its steps. These levels weren't converged in the cell's size or checked against measurements, and a d or f level can depend strongly on the functional from which G₀W₀ starts.", "host's_gap_eV": 5.74, "levels": {"(0/−1)": {"r²SCAN's_level_as_percent_of_HSE06's_gap": 19, "G₀W₀'s_level_above_its_valence_band_eV": 1.33, "as_percent_of_its_gap": 23, "steps": [{"from_charge": 0, "to_charge": -1, "G₀W₀'s_level_with_the_atoms_held_eV": 4.96, "r²SCAN's_relaxation_energy_eV": 3.65, "change_in_a_larger_supercell_eV": 0.02}]}, "(−1/−2)": {"r²SCAN's_level_as_percent_of_HSE06's_gap": 20, "G₀W₀'s_level_above_its_valence_band_eV": 0.72, "as_percent_of_its_gap": 13, "steps": [{"from_charge": -2, "to_charge": -1, "G₀W₀'s_level_with_the_atoms_held_eV": 0.31, "r²SCAN's_relaxation_energy_eV": 0.4, "change_in_a_larger_supercell_eV": 0.01}]}}}}, "HSE06": {"method": {"name": "HSE06 supercell at one k-point, with the atoms relaxed from where r²SCAN left them after a search in PBEsol, and corrected for its size, with r²SCAN's changes of energy in a larger supercell of 192 atoms", "program": "Our DFT code, after the semilocal runs in VASP 6.6.1, with our own scripts for the search, the relaxations and the size correction", "known_error": "As it's run here, against 18 measured levels of s and p elements on a site (13 in Si or Ge), this method was 0.08 eV off on average, or 9% of the gap (36% at worst), and mostly too high, where guessing mid-gap is 32% off. That passed our mark. The tests of the method as it's run here weren't blind: the calculation, and our rules for which values count, were refined after results on those cases had been seen, though nothing was fitted to them."}, "values": {"host_band_gap_eV": 5.53, "stable_charges": null, "transition_levels": [{"charges": "+2/0", "above_valence_band_eV": null, "below_conduction_band_eV": null}, {"charges": "0/-2", "above_valence_band_eV": 1.21, "below_conduction_band_eV": 4.32}]}}, "DD-RSH-CAM": {"method": {"name": "DD-RSH-CAM supercell at one k-point, with the atoms relaxed from where r²SCAN left them after a search in PBEsol, and corrected for its size, with r²SCAN's changes of energy in a larger supercell of 192 atoms", "program": "Our DFT code, after the semilocal runs in VASP 6.6.1, with our own scripts for the search, the relaxations and the size correction", "known_error": "As it's run here, against 16 measured levels of s and p elements on a site (13 in Si or Ge), this method was 0.10 eV off on average, or 10% of the gap (42% at worst), and mostly too high, where guessing mid-gap is 31% off. That passed our mark. It gave no value for 2 more. The tests of the method as it's run here weren't blind: the calculation, and our rules for which values count, were refined after results on those cases had been seen, though nothing was fitted to them."}, "values": {"host_band_gap_eV": 6.48, "stable_charges": null, "transition_levels": [{"charges": "+2/+1", "above_valence_band_eV": null, "below_conduction_band_eV": null}, {"charges": "+1/0", "above_valence_band_eV": null, "below_conduction_band_eV": null}, {"charges": "0/-2", "above_valence_band_eV": 1.88, "below_conduction_band_eV": 4.6}]}}}, "agreement": "This defect has no settled list of stable charges in HSE06 or DD-RSH-CAM, so the functionals aren't compared on those, or on whether it has donor or acceptor levels. The one level that can be compared is (0/−2): HSE06 and DD-RSH-CAM put it 22% and 29% of the way up their gaps, and differ by 7% of the gap. Levels that aren't settled in HSE06 and DD-RSH-CAM are left out of this comparison, and may differ more. These results aren't independent: the hybrids start from r²SCAN's structures and spins, or from each other's, and try no other charge, and r²SCAN takes HSE06's band edges.", "formation_energy_from_the_elements_in_mid_gap": {"about": "The guest comes from its element at 0 K, and any atom that it replaces returns to its own, so no compound limits their chemical potentials. The Fermi level is in the middle of HSE06's gap, and each method has its own lowest charge there. The elements have r²SCAN's structures and magnetic orders in each method, but for weak moments and moves worth under 0.05 eV, and any change that r²SCAN found in a larger supercell is added in each. Unless it's noted otherwise, the r²SCAN and rev-vdW-DF2 values are VASP's, shifted by our DFT code's difference from it on single points in r²SCAN. The HSE06 value comes from the same code and supercells as its levels, with no dispersion forces. The rev-vdW-DF2 value comes from single points in VASP on r²SCAN's structures and spins, at each charge within 0.5 eV of the lowest in r²SCAN. HSE06's and rev-vdW-DF2's formation energies haven't been checked against measurements. HSE06's value rests on elemental Zr, and a hybrid is poorly suited to a metal with partly filled d bands.", "r²SCAN": {"program": "VASP, shifted towards our DFT code", "charge": -2, "energy_eV": 7.7}, "HSE06": {"program": "our DFT code", "charge": -2, "energy_eV": 7.83, "by_charge_with_fermi_level_at_valence_band_top_eV": {"0": 10.95, "−2": 13.36}}, "rev-vdW-DF2": {"program": "VASP, shifted towards our DFT code", "charge": -2, "energy_eV": 7.37}, "agreement": {"on_the_sign": "they agree", "spread_eV": 0.46, "spread_as_percent_of_the_mean_size": 6}}, "explaining_quantities": {"about": "These are for the first supercell, and the charges that came out stable, except those whose energy is only an estimate. Each functional relaxes from the last one's structure, and stops once it's predicted to gain under 8 meV more (16 in r²SCAN, after its first step), so distances may be a few hundredths of an Å off its own minimum, or still the last one's. One k-point can split bonds that should be equal, by as much as 6% for a soft centre in a narrow gap, and so a splitting of that size doesn't show a real distortion. A guest's move off its site may be false too. Orbitals are Kohn–Sham ones at the supercell's one k-point, which misses the band edges, and count from that functional's own valence-band top with no correction for the cell's charge, so they aren't transition levels. The nearest atoms needn't all be bonded.", "host_band_edges_on_r²SCAN's_structure_with_the_mean_potentials_aligned": {"r²SCAN": {"valence_band_top_eV": 0.0, "conduction_band_bottom_eV": 4.39}, "HSE06": {"valence_band_top_eV": -0.73, "conduction_band_bottom_eV": 4.77}}, "host_static_permittivity_in_r²SCAN_principal_values": [21.9, 27.6, 28.1], "r²SCAN": {"moments_and_shares": "within VASP's atomic spheres", "nearest_atoms_of_the_replaced_atom_Å": {"O": [2.04, 2.13, 2.14, 2.16, 2.16, 2.26, 2.26]}, "by_charge": {"+1": {"is_settled": false, "nearest_atoms_Å": {"O": [2.12, 2.21, 2.23, 2.27, 2.32, 2.39, 3.05]}, "guest_off_its_site_Å": 0.07, "largest_move_of_a_host_atom_Å": 0.89, "the_cell's_moment_μB": 1, "moment_on_the_guest_μB": 0.06, "highest_filled_orbital": {"eV": -0.04, "percent_on_the_guest": 1}, "lowest_empty_orbital": {"eV": 0.23, "percent_on_the_guest": 10}}, "0": {"nearest_atoms_Å": {"O": [2.13, 2.21, 2.27, 2.28, 2.37, 2.41, 3.04]}, "guest_off_its_site_Å": 0.07, "largest_move_of_a_host_atom_Å": 0.89, "the_cell's_moment_μB": 0, "highest_filled_orbital": {"eV": 0.08, "percent_on_the_guest": 8}, "lowest_empty_orbital": {"eV": 3.31, "percent_on_the_guest": 2}}, "-1": {"nearest_atoms_Å": {"O": [2.13, 2.21, 2.25, 2.3, 2.33, 2.39, 2.49]}, "guest_off_its_site_Å": 0.1, "largest_move_of_a_host_atom_Å": 0.3, "the_cell's_moment_μB": 1, "moment_on_the_guest_μB": 0.07, "highest_filled_orbital": {"eV": 0.03, "percent_on_the_guest": 6}, "lowest_empty_orbital": {"eV": 0.31, "percent_on_the_guest": 12}}, "-2": {"no_atom_moved_in_this_functional": true, "nearest_atoms_Å": {"O": [2.15, 2.23, 2.3, 2.34, 2.37, 2.41, 2.46]}, "guest_off_its_site_Å": 0.07, "largest_move_of_a_host_atom_Å": 0.26, "the_cell's_moment_μB": 0, "highest_filled_orbital": {"eV": 0.13, "percent_on_the_guest": 10}, "lowest_empty_orbital": {"eV": 4.46, "percent_on_the_guest": 0}}}}, "HSE06": {"moments_and_shares": "Hirshfeld's and Voronoi's, in our DFT code", "nearest_atoms_of_the_replaced_atom_Å": {"O": [2.04, 2.13, 2.13, 2.15, 2.16, 2.26, 2.29]}, "by_charge": {"+2": {"is_settled": false, "nearest_atoms_Å": {"O": [2.16, 2.17, 2.22, 2.28, 2.33, 2.34, 3.13]}, "guest_off_its_site_Å": 0.11, "largest_move_of_a_host_atom_Å": 0.95, "the_cell's_moment_μB": 2, "moment_on_the_guest_μB": 0.04, "highest_filled_orbital": {"eV": -0.04, "percent_on_the_guest": 3}, "lowest_empty_orbital": {"eV": 1.75, "percent_on_the_guest": 2}}, "0": {"is_settled": false, "nearest_atoms_Å": {"O": [2.13, 2.2, 2.28, 2.29, 2.39, 2.42, 3.11]}, "guest_off_its_site_Å": 0.1, "largest_move_of_a_host_atom_Å": 0.92, "the_cell's_moment_μB": 0, "highest_filled_orbital": {"eV": 0.06, "percent_on_the_guest": 5}, "lowest_empty_orbital": {"eV": 5.06, "percent_on_the_guest": 3}}, "-2": {"is_settled": false, "nearest_atoms_Å": {"O": [2.16, 2.23, 2.31, 2.33, 2.37, 2.4, 2.49]}, "guest_off_its_site_Å": 0.07, "largest_move_of_a_host_atom_Å": 0.26, "the_cell's_moment_μB": 0, "highest_filled_orbital": {"eV": 0.03, "percent_on_the_guest": 5}, "lowest_empty_orbital": {"eV": 5.59, "percent_on_the_guest": 0}}}}, "DD-RSH-CAM": {"moments_and_shares": "Hirshfeld's and Voronoi's, in our DFT code", "nearest_atoms_of_the_replaced_atom_Å": {"O": [2.04, 2.12, 2.12, 2.13, 2.17, 2.26, 2.32]}, "by_charge": {"+2": {"is_settled": false, "nearest_atoms_Å": {"O": [2.17, 2.17, 2.21, 2.28, 2.34, 2.34, 3.18]}, "guest_off_its_site_Å": 0.16, "largest_move_of_a_host_atom_Å": 0.98, "the_cell's_moment_μB": 2, "moment_on_the_guest_μB": 0.02, "highest_filled_orbital": {"eV": -0.04, "percent_on_the_guest": 2}, "lowest_empty_orbital": {"eV": 3.39, "percent_on_the_guest": 2}}, "+1": {"is_settled": false, "nearest_atoms_Å": {"O": [2.13, 2.19, 2.24, 2.35, 2.36, 2.38, 3.11]}, "guest_off_its_site_Å": 0.13, "largest_move_of_a_host_atom_Å": 0.97, "the_cell's_moment_μB": 1, "moment_on_the_guest_μB": 0.01, "highest_filled_orbital": {"eV": -0.04, "percent_on_the_guest": 2}, "lowest_empty_orbital": {"eV": 3.5, "percent_on_the_guest": 2}}, "0": {"is_settled": false, "nearest_atoms_Å": {"O": [2.13, 2.19, 2.26, 2.28, 2.39, 2.43, 3.09]}, "guest_off_its_site_Å": 0.1, "largest_move_of_a_host_atom_Å": 0.96, "the_cell's_moment_μB": 0, "highest_filled_orbital": {"eV": 0.07, "percent_on_the_guest": 4}, "lowest_empty_orbital": {"eV": 6.16, "percent_on_the_guest": 4}}, "-2": {"is_settled": false, "nearest_atoms_Å": {"O": [2.16, 2.24, 2.31, 2.33, 2.35, 2.41, 2.52]}, "guest_off_its_site_Å": 0.07, "largest_move_of_a_host_atom_Å": 0.25, "the_cell's_moment_μB": 0, "highest_filled_orbital": {"eV": 0.04, "percent_on_the_guest": 4}, "lowest_empty_orbital": {"eV": 6.55, "percent_on_the_guest": 0}}}}}, "structure": {"host": {"relaxed_in": "r²SCAN", "relaxed_by": "our DFT code", "cell": {"a": 5.286, "b": 5.072, "c": 5.097}, "sites": [["Zr", "4a", 0.0306, 0.2335, 0], ["O", "4a", 0.1342, 0.4323, 0.3583], ["O", "4a", 0.2294, 0.9637, 0.7512]], "starting_structure": "a calculated one from the Materials Project"}, "defect_in_r²SCAN": {"supercell_vectors_Å": [[10.572, 0.0, 0.0], [5.286, -10.144, 0.0], [5.286, 0.0, -10.195]], "the_16_nearest_atoms_from_the_guest_by_charge_Å": {"+1, not settled": [["O", -0.85, 1.75, -0.82], ["O", -1.44, -1.08, 1.28], ["O", 0.7, 1.08, 1.82], ["O", 1.24, -1.31, -1.37], ["O", 1.32, -1.43, 1.26], ["O", -1.62, -1.09, -1.38], ["O", 2.7, 1.11, -0.88], ["O", -2.03, 1.67, 1.76], ["Zr", 2.39, 0.0, 2.49], ["Zr", -0.3, -2.37, 2.49], ["O", 0.67, 0.98, -3.28], ["Zr", -0.26, -2.35, -2.57], ["Zr", -2.58, -2.42, -0.05], ["O", -0.79, -3.38, -0.76], ["Zr", 2.69, -2.36, -0.1], ["Zr", 2.46, -0.1, -2.73]], "0": [["O", -0.89, 1.74, -0.84], ["O", -1.43, -1.08, 1.29], ["O", 1.24, -1.33, -1.36], ["O", 0.71, 1.09, 1.87], ["O", 1.35, -1.45, 1.31], ["O", -1.63, -1.13, -1.37], ["O", 2.7, 1.11, -0.86], ["O", -2.04, 1.67, 1.78], ["Zr", -0.26, -2.36, 2.49], ["Zr", 2.36, -0.01, 2.51], ["Zr", -0.25, -2.35, -2.54], ["O", 0.67, 0.98, -3.26], ["Zr", -2.57, -2.42, -0.03], ["O", -0.79, -3.4, -0.73], ["Zr", 2.67, -2.36, -0.04], ["Zr", 2.45, -0.11, -2.7]], "-1": [["O", -0.88, 1.77, -0.8], ["O", -1.48, -1.1, 1.23], ["O", 1.83, 0.99, -0.86], ["O", 1.26, -1.47, 1.24], ["O", 0.55, 0.95, 2.06], ["O", 1.16, -1.55, -1.41], ["O", -1.69, -1.15, -1.42], ["O", -2.12, 1.65, 1.77], ["Zr", 2.3, -0.05, 2.5], ["Zr", -0.35, -2.41, 2.46], ["Zr", 2.29, -0.09, -2.64], ["O", 0.53, 0.94, -3.37], ["Zr", -0.34, -2.4, -2.6], ["Zr", 2.62, -2.41, -0.11], ["Zr", -2.66, -2.42, -0.09], ["O", -0.88, -3.45, -0.78]], "-2": [["O", -0.91, 1.77, -0.82], ["O", -1.45, -1.1, 1.28], ["O", 1.87, 1.02, -0.86], ["O", 0.6, 0.97, 2.04], ["O", 1.18, -1.54, -1.37], ["O", 1.32, -1.51, 1.33], ["O", -1.67, -1.17, -1.38], ["O", -2.08, 1.65, 1.8], ["Zr", 2.32, -0.07, 2.52], ["Zr", 2.32, -0.06, -2.58], ["Zr", -0.3, -2.4, 2.49], ["Zr", -0.29, -2.39, -2.56], ["O", 0.57, 0.97, -3.36], ["Zr", 2.64, -2.39, -0.05], ["Zr", -2.63, -2.42, -0.03], ["O", -0.85, -3.45, -0.75]]}}}, "notes": {"on all the methods": ["Charges from +2 to −4 were calculated, in a supercell of 96 atoms whose images lie 10.6 Å apart. There, at one mean-value k-point, away from Γ, VASP relaxed 141 defect structures with PBEsol, and then, with r²SCAN, the best at each charge that the defect held. A relaxation stops, often at its first step in the second functional, once it is predicted to gain under 4 meV more in the first or 8 meV in the second (16 after its first step), and that gain is counted. One that runs out of steps may have up to 50 meV left. The size correction (after Kumagai and Oba) uses a static permittivity of 22 to 28 by axis. Of the structures in PBEsol, 44 began from random distortions, at charges of +2, +1, 0, −1 and −2, and 21 of these came to no usable end. Where PBEsol left other forms near the best there, the lowest few were relaxed in r²SCAN too. Next, four in PBEsol began from the best structure of a nearby charge. Last, at +1, 16 in PBEsol began with two of the host's O atoms joined. That stage, with its finds carried to nearby charges, lowered the first supercell's own state by 0.20 eV at +2, 0.95 eV at +1 and 0.19 eV at 0. Afterwards the best structure was relaxed again in r²SCAN with another net moment: 2 μB at +2. Such starting structures were picked by the spins that a hybrid or a second code had found in a first pass, by close d orbitals, or by the next charge's new spin. That gave a lower state, in the first supercell by 0.83 eV at +2 (from 0 to 2 μB).", "At a charge of 0 at least one starting structure didn't settle, or moved atoms too far out for this cell, and is left out.", "This Cd has no valence electron left to give once the defect's charge is −2, so at 0 the further holes are on the host's atoms.", "Only the nearest neighbours are listed, so longer bonds may be left out.", "Every value leaves out spin–orbit coupling, which in r²SCAN hardly changes the host's gap.", "The host was relaxed with its symmetry kept. On a coarser k-mesh that both codes took, VASP's gap with the supercell's PAW files differs from our DFT code's in HSE06 by +0.004 eV (+0.1%), and in DD-RSH-CAM by +0.013 eV (+0.2%).", "DD-RSH-CAM's share of exact exchange comes from the electronic permittivity in r²SCAN, and wasn't made self-consistent. Fitted to the screening in the random-phase approximation on r²SCAN's bands, its inverse range is 1.49 Å⁻¹.", "The search can still miss a lower structure. In 91 settled defects of a random sample, twelve further random starting structures at each charge that they held lowered the least energy at some Fermi level by over 0.1 eV in 11, in r²SCAN's first supercell. The median of those falls was 0.4 eV (17% of the gap), and the largest 1.9 eV. Counting unstable charges too, 27 of 424 states fell by over 0.1 eV. This record's values include no such further random structures.", "At a charge of +2 and 0, the stage with random starts replaced the search's earlier state, for a gain of under 0.5 eV. That earlier state didn't go on to any larger supercell or hybrid, where it could be the lower. ", "To scale any error here, 0.1 eV is 1.8% of this crystal's gap in HSE06. The tests and other runs of ours that the methods' notes cite mostly used earlier builds of the programs."], "on r²SCAN": ["Aligned by the mean electrostatic potential, HSE06's valence-band top lies 0.73 eV below r²SCAN's, and its conduction-band bottom 0.38 eV above r²SCAN's, whose gap is 4.39 eV with the supercell's settings. Unless it is said below, a deep level stays put while those edges move, so its depth changes by that edge's shift.", "With r²SCAN, VASP also relaxed the states that are stable or nearly so in a larger supercell, of 192 atoms whose images lie 14.4 Å apart, and corrected them likewise. That changed their energies by −0.06 eV at +2, −0.05 eV at +1, −0.05 eV at 0, −0.03 eV at −1, 0.00 eV at −1 with the hole trapped, 0.00 eV at −1 with the hole trapped in another way and −0.02 eV at −2. The results include those changes, while the structures and the relaxation that follows a capture are the first cell's. Any other charge takes the change of the nearest one that was repeated without a trapped carrier. Counting from the valence-band top, the first cell alone gave (+1/0) at 0.83 eV; (0/−1) at 1.01 eV; (−1/−2) at 1.10 eV. Not all of that is settled.", "At a charge of −2, it has 7 O at 2.15 to 2.46 Å, where Zr had 7 O at 2.04 to 2.27 Å. At a charge of −1, with one unpaired electron and 51% of the atoms' spin on three O, it has 7 O at 2.13 to 2.49 Å, where Zr had 7 O at 2.04 to 2.27 Å. At a charge of 0, it has 6 O at 2.13 to 2.41 Å, where Zr had 7 O at 2.04 to 2.27 Å (of which 1 O is now 3.04 Å away), and one O atom has moved 0.9 Å away from the defect's site, and two O have formed a bond of 1.51 Å. At a charge of +1, with one unpaired electron and 51% of the atoms' spin on three O, it has 6 O at 2.12 to 2.39 Å, where Zr had 7 O at 2.04 to 2.27 Å (of which 1 O is now 3.05 Å away), and one O atom has moved 0.9 Å away from the defect's site, and two O have formed a bond of 1.51 Å.", "At a charge of −1 the defect can capture an electron from the conduction-band bottom, which frees 4.39 eV. The atoms then move, by 1.4 amu^½ Å in mass-weighted distance, and give 0.57 eV to phonons, so the emission peaks at 3.82 eV. Of that relaxation, 0.29 eV is the correction for the cell's size, mostly for the ions' polarisation beyond it. The motion and its forces are only those within the cell. By the forces that set off that motion, the phonons' mean energy is 61 meV, and so the Huang–Rhys factor is 9.3. That makes the band 0.44 eV wide at half its height in the cold, and 0.48 eV at 300 K. The two states' parabolas cross 6.4 eV up, which is the classical barrier to capture without light. Any error in HSE06's gap passes into these energies. Stiff modes rule the phonons' mean energy, so the Huang–Rhys factor is a lower bound. The electron is taken from its band's edge, though by this method it first traps itself in this crystal, by perhaps 0.28 eV, which would lower the zero-phonon line by as much. In our tests of an earlier version of this method in GaN, emission peaks were 0.15 to 0.9 eV too low, or 4 to 26% of its gap.", "At a charge of +1, but for the move of the valence-band top to HSE06's, holes are bound hardly more deeply than in the perfect crystal, if at all, and may lie on the host. So that charge isn't counted. Whether a charge more positive than 0 is stable isn't known, since that turns on an energy that this method can't give.", "These numbers aren't settled, and are only for information. With the Fermi level at the valence-band top, the formation energy came out at 2.78 eV at a charge of +2 and 2.65 eV at +1. Counted from the valence-band top, the runs put the level (+1/0) at 0.83 eV.", "O₂ is taken as no richer than at 1000 K and 1 bar, and all else is at 0 K. With the Fermi level less than 2.69 eV below the conduction-band bottom its energy is below zero, so it would form until it had pushed the Fermi level back.", "The charge −1 is stable by only 0.04 eV, which is within this method's error, so it may not be stable at all. HSE06 often makes so wide a gap too narrow, by a few tenths of an eV or, in the widest, by over 2 eV, so levels may lie further from one edge or both than is given, and one just inside the true gap may be missed. The edges' error also passes into the formation energies of charged states, and of those with a shallow or localised carrier.", "The chemical potentials rest on energies at 0 K in r²SCAN, by our DFT code, of the elements, the host and any competing phases, each relaxed within its symmetry and searched for lower magnetic states in small cells. Those phases were picked from lists of known and predicted crystals by earlier calculations and learned potentials' estimates, so one may have been missed. Unmeasured cells that seem to be only the host with a little of the guest weren't counted.", "Between the charges +1 and 0 this Cd's Bader charge changes by only 0.04 e, so the carriers that make that difference probably lie mostly on the host's atoms.", "Between the charges 0 and −1 this Cd's Bader charge changes by only 0.07 e, so the carriers that make that difference probably lie mostly on the host's atoms.", "Between the charges −1 and −2 this Cd's Bader charge changes by only 0.06 e, so the carriers that make that difference probably lie mostly on the host's atoms."], "on HSE06": ["Our DFT code then relaxed the perfect cell and seven of the defect's structures in HSE06, on the same lattice. The perfect cell's atoms moved by up to 0.02 Å, which gained 0.05 eV, and the defect's structures were given the same moves beforehand. The valence-band top and the gap of 5.53 eV are HSE06's by our DFT code for the crystal's own cell, whose atoms were relaxed likewise, but on a k-mesh and with its symmetry kept. That widened the gap by 0.03 eV.", "The study in r²SCAN has these doubts. At a charge of +1, but for the move of the valence-band top to HSE06's, holes are bound hardly more deeply than in the perfect crystal, if at all, and may lie on the host. So that charge isn't counted. Whether a charge more positive than 0 is stable isn't known, since that turns on an energy that this method can't give. The hybrid started only from its structures, so a level beside a charge of +1 isn't settled here either.", "At each structure's end our DFT code searched for a lower electronic state, with the net spin free. The atoms were held in that search, so it can miss a state that is lower only once they have moved. For the states that count it found none more than 0.03 eV lower.", "With r²SCAN, VASP also relaxed the states that are stable or nearly so in a larger supercell, of 192 atoms whose images lie 14.4 Å apart, and corrected them likewise. That changed their energies by −0.06 eV at +2, −0.05 eV at +1, −0.05 eV at 0, −0.03 eV at −1 and −0.02 eV at −2. HSE06 wasn't run in that cell, and its energies at those charges are given the same changes. Any other charge takes the change of the nearest one that was repeated without a trapped carrier. Where its own hole is spread and not trapped, that state takes the change of the one without it.", "As the Fermi level rises through the gap, the defect's charge seems to go from +2 to 0, then −2. (+2/0) isn't settled, and came out 0.61 eV above the valence-band top and 4.92 eV below the conduction-band bottom. It takes more than one electron at once (negative U), and there the charge +1 lies 0.16 eV higher. (0/−2) lies 1.21 eV above the valence-band top and 4.32 eV below the conduction-band bottom. It takes more than one electron at once (negative U), and there the charge −1 lies 0.33 eV higher.", "Counting from the valence-band top, the study from r²SCAN's energies, in HSE06's gap of 5.50 eV on r²SCAN's structure, has (+1/0) at 0.83 eV; (0/−1) at 1.03 eV; (−1/−2) at 1.11 eV. Not all of that study's levels are settled.", "At a charge of −2, it has 7 O at 2.16 to 2.49 Å, where Zr had 7 O at 2.04 to 2.29 Å. At a charge of 0, it has 6 O at 2.13 to 2.42 Å, where Zr had 7 O at 2.04 to 2.29 Å (of which 1 O is now 3.11 Å away), and one O atom has moved 0.9 Å away from the defect's site, and two O have formed a bond of 1.47 Å. At a charge of +2, with two unpaired electrons and 74% of the atoms' spin on two O, it has 6 O at 2.16 to 2.34 Å, where Zr had 7 O at 2.04 to 2.29 Å (of which 1 O is now 3.13 Å away), and one O atom has moved 0.9 Å away from the defect's site, and two O have formed a bond of 1.46 Å.", "The defect's own relaxation in HSE06 gained 0.73 eV at +2, 0.08 eV at +1, 0.04 eV at 0, 0.03 eV at −1 and 0.01 eV at −2.", "The following capture's numbers are only for information, and aren't settled, since one of its two states isn't counted as stable. At a charge of 0 the defect can capture an electron from the conduction-band bottom, which frees 3.99 eV. The atoms then move, by 4.1 amu^½ Å in mass-weighted distance, and give 3.75 eV to phonons, so the emission peaks at 0.24 eV. Of that relaxation, 0.25 eV is the correction for the cell's size, mostly for the ions' polarisation beyond it. The motion and its forces are only those within the cell. By the forces that set off that motion, the phonons' mean energy is 57 meV, and so the Huang–Rhys factor is 66. That makes the band 1.09 eV wide at half its height in the cold, and 1.22 eV at 300 K. The two states' parabolas cross 0.00 eV up, which is the classical barrier to capture without light. Any error in HSE06's gap passes into these energies. This capture is at the level (0/−1), 1.54 eV above the valence-band top and 3.99 eV below the conduction-band bottom. That isn't among the levels above, since the state at a charge of −1 misses being stable by 0.33 eV where it comes nearest. In that state, with one unpaired electron and 62% of the atoms' spin on one O, it has 7 O at 2.13 to 2.48 Å, where Zr had 7 O at 2.04 to 2.29 Å.", "HSE06 often makes so wide a gap too narrow, by a few tenths of an eV or, in the widest, by over 2 eV, so levels may lie further from one edge or both than is given, and one just inside the true gap may be missed.", "The search can miss holes that are trapped on separate anions, and the hybrid was given a further start for them only where its notes say so, on one choice of atoms. So a state with several holes may lie lower than any here, by some tenths of an eV or more, which would move or add levels on the valence band's side."], "on DD-RSH-CAM": ["Our DFT code then relaxed the perfect cell and seven of the defect's structures in DD-RSH-CAM, on the same lattice. The perfect cell's atoms moved by up to 0.06 Å, which gained 0.20 eV, and the defect's structures were given the same moves beforehand. The valence-band top and the gap of 6.48 eV are DD-RSH-CAM's by our DFT code for the crystal's own cell, whose atoms were relaxed likewise, but on a k-mesh and with its symmetry kept. That widened the gap by 0.08 eV. DD-RSH-CAM's share of exact exchange falls from 100% at short range to 20% at long range, which is the inverse of the crystal's electronic permittivity, and is half way between at 0.3 Å. Where a band edge is made of d levels whose shell isn't full, DD-RSH-CAM's gap can be far too wide: by 1 to 3 eV in the monoxides from MnO to NiO (Liu et al., 2020, J. Phys.: Condens. Matter 32, 015502). In our tests it is 0.7 eV too wide in TiO₂, whose shell is empty, and in LiCoO₂, whose cobalt has no moment, it is 6.5 eV where HSE06 gives 4.2.", "The study in r²SCAN has these doubts. At a charge of +1, but for the move of the valence-band top to HSE06's, holes are bound hardly more deeply than in the perfect crystal, if at all, and may lie on the host. So that charge isn't counted. Whether a charge more positive than 0 is stable isn't known, since that turns on an energy that this method can't give. The hybrid started only from its structures, so a level beside a charge of +1 isn't settled here either.", "At each structure's end our DFT code searched for a lower electronic state, with the net spin free. The atoms were held in that search, so it can miss a state that is lower only once they have moved. For the states that count it found none more than 0.03 eV lower.", "With r²SCAN, VASP also relaxed the states that are stable or nearly so in a larger supercell, of 192 atoms whose images lie 14.4 Å apart, and corrected them likewise. That changed their energies by −0.06 eV at +2, −0.05 eV at +1, −0.05 eV at 0, −0.03 eV at −1 and −0.02 eV at −2. DD-RSH-CAM wasn't run in that cell, and its energies at those charges are given the same changes. Any other charge takes the change of the nearest one that was repeated without a trapped carrier. Where its own hole is spread and not trapped, that state takes the change of the one without it.", "As the Fermi level rises through the gap, the defect's charge seems to go from +2 to +1, then 0, then −2. (+2/+1) isn't settled, and came out 1.37 eV above the valence-band top and 5.10 eV below the conduction-band bottom. (+1/0) isn't settled, and came out 1.49 eV above the valence-band top and 4.99 eV below the conduction-band bottom. (0/−2) lies 1.88 eV above the valence-band top and 4.60 eV below the conduction-band bottom. It takes more than one electron at once (negative U), and there the charge −1 lies 0.24 eV higher.", "Counting from the valence-band top, the study from r²SCAN's energies, in HSE06's gap of 5.5 eV, has (+1/0) at 0.83 eV; (0/−1) at 1.03 eV; (−1/−2) at 1.11 eV. That puts (+1/0) 4.67 eV, (0/−1) 4.46 eV and (−1/−2) 4.39 eV below HSE06's conduction-band bottom. Not all of that study's levels are settled.", "At a charge of −2, it has 7 O at 2.16 to 2.52 Å, where Zr had 7 O at 2.03 to 2.33 Å. At a charge of 0, it has 6 O at 2.13 to 2.43 Å, where Zr had 7 O at 2.03 to 2.33 Å (of which 1 O is now 3.16 Å away), and one O atom has moved 1.0 Å away from the defect's site, and two O have formed a bond of 1.45 Å. At a charge of +1, with one unpaired electron and 78% of the atoms' spin on one O, it has 6 O at 2.13 to 2.38 Å, where Zr had 7 O at 2.03 to 2.33 Å (of which 1 O is now 3.18 Å away), and one O atom has moved 1.0 Å away from the defect's site, and two O have formed a bond of 1.44 Å. At a charge of +2, with two unpaired electrons and 82% of the atoms' spin on two O, it has 6 O at 2.17 to 2.34 Å, where Zr had 7 O at 2.03 to 2.33 Å (of which 1 O is now 3.18 Å away), and one O atom has moved 1.0 Å away from the defect's site, and two O have formed a bond of 1.44 Å.", "The defect's own relaxation in DD-RSH-CAM gained 1.20 eV at +2, 0.71 eV at +1, 0.10 eV at 0, 0.58 eV at −1 and 0.02 eV at −2.", "The following capture's numbers are only for information, and aren't settled, since one of its two states isn't counted as stable. At a charge of 0 the defect can capture an electron from the conduction-band bottom, which frees 4.36 eV. Its luminescence isn't settled, since a carrier has a wide orbital, which in so small a cell gains too much by exchange with itself, so these numbers are only for information. The atoms then move, by 4.9 amu^½ Å in mass-weighted distance, and give 3.99 eV to phonons, so the emission peaks at 0.37 eV. Of that relaxation, 0.25 eV is the correction for the cell's size, mostly for the ions' polarisation beyond it. The motion and its forces are only those within the cell. By the forces that set off that motion, the phonons' mean energy is 47 meV, and so the Huang–Rhys factor is 85. That makes the band 1.02 eV wide at half its height in the cold, and 1.20 eV at 300 K. The two states' parabolas cross 0.01 eV up, which is the classical barrier to capture without light. Any error in DD-RSH-CAM's gap passes into these energies. This capture is at the level (0/−1), 2.12 eV above the valence-band top and 4.36 eV below the conduction-band bottom. That isn't among the levels above, since the state at a charge of −1 misses being stable by 0.24 eV where it comes nearest. In that state, with one unpaired electron and 81% of the atoms' spin on one O, it has 7 O at 2.14 to 2.48 Å, where Zr had 7 O at 2.03 to 2.33 Å.", "The search can miss holes that are trapped on separate anions, and the hybrid was given a further start for them only where its notes say so, on one choice of atoms. So a state with several holes may lie lower than any here, by some tenths of an eV or more, which would move or add levels on the valence band's side."]}, "run_times": ["HSE06 single point, with a search for lower states, in our DFT code, 2 runs (96 atoms): 512 to 905 s each on 8 vCPUs (AMD EPYC, Intel Xeon).", "HSE06 relaxation, with a search for lower states, in our DFT code, 8 runs (96 atoms): 405 to 5,758 s each on 8 vCPUs (AMD EPYC, Intel Xeon).", "HSE06 band edges of the host in our DFT code (12 atoms): 16 s on 16 vCPUs (AMD EPYC).", "HSE06 relaxation of the host's own cell in our DFT code (12 atoms): 37 s on 8 vCPUs (AMD EPYC).", "HSE06 band edges of the host in our DFT code (12 atoms): 73 s on 8 vCPUs (Intel Xeon).", "DD-RSH-CAM single point, with a search for lower states, in our DFT code, 2 runs (96 atoms): 825 to 1,370 s each on 8 vCPUs (AMD EPYC, Intel Xeon).", "DD-RSH-CAM relaxation, with a search for lower states, in our DFT code, 8 runs (96 atoms): 855 to 5,473 s each on 8 vCPUs (AMD EPYC).", "DD-RSH-CAM band edges of the host in our DFT code (12 atoms): 26 s on 16 vCPUs (AMD EPYC).", "DD-RSH-CAM relaxation of the host's own cell in our DFT code (12 atoms): 79 s on 8 vCPUs (AMD EPYC).", "DD-RSH-CAM band edges of the host in our DFT code (12 atoms): 36 s on 8 vCPUs (AMD EPYC).", "HSE06 single point of a reference in our DFT code, 2 runs (2 atoms): 36 to 41 s each on 8 vCPUs (AMD EPYC).", "r²SCAN single point, with a search for lower states, in our DFT code, 5 runs (96 atoms): 97 to 212 s each on 8 vCPUs (AMD EPYC, Intel Xeon).", "r²SCAN single point of a reference in our DFT code, 2 runs (2 atoms): 3 to 8 s each on 8 vCPUs (AMD EPYC).", "G₀W₀ of the host in our DFT code (12 atoms): 18 s on 16 vCPUs (AMD EPYC).", "G₀W₀ of a doped supercell in our DFT code, 2 runs (96 atoms): 134 to 136 s each on 16 vCPUs (Intel Xeon)."]}